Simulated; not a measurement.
{"formula": "NaGaO2", "space_group": "R-3m", "property": "phonon spectrum", "method": {"name": "harmonic phonons by finite displacements in r²SCAN", "program": "The DFT code for the forces and phonopy 4.13 for the interpolation, with our own scripts for the force constants and sums", "known_error": "In our tests of r²SCAN on insulators without moments, the highest optical frequency at Γ, without any longitudinal shift, was typically 1.3% from the measured one (91 crystals) and the entropy at 298 K 1.2% (62), with nine in ten within about 6 and 4%, but one soft polar mode was 30% too low."}, "notes": ["The force constants are from frozen waves at 20 distinct wavevectors, on a superlattice that is at least 17 Å across.", "The LO–TO splitting is from Born charges and ε∞ found by perturbation theory with r²SCAN.", "The optical frequencies at Γ are without the shift of the longitudinal modes.", "The sums over the modes are given whether or not the crystal survives to each temperature, and leave out anharmonicity and thermal expansion.", "An instability between the calculated wavevectors could be missed, as could a weak one to a uniform strain.", "The Debye temperature is that of a Debye spectrum with the same mean frequency, and can lie far from the usual one, which rests on the sound waves.", "The dispersion's lines are in the reciprocal axes of the conventional cell, and run from Γ up to the wave that doubles the primitive cell. A point with * is interpolated, which is least sure for the lowest branches, and can make a real mode imaginary. At ζ = 0 the longitudinal modes have their shift for that direction.", "Wavevectors q are in the reciprocal axes of the conventional cell.", "The remaining notes are on the crystal's structure and ground state.", "The gap in r²SCAN is typically 20 to 30% too narrow, by our tests."], "structure": {"cell": {"a": 2.977, "c": 15.946}, "sites": [["Na", "3a", 0, 0, 0], ["Ga", "3b", 0, 0, 0.5], ["O", "6c", 0, 0, 0.2328]], "relaxed_in": "r²SCAN", "starting_structure": "a calculated one from the Materials Cloud three-dimensional crystals database, as copied in the data set Massive Atomic Diversity"}, "values": {"has_imaginary_modes": false, "highest_frequency_cm-1": 632, "optical_frequencies_at_gamma_cm-1": [178, 178, 307, 338, 338, 358, 358, 492, 580], "highest_longitudinal_frequency_at_gamma_cm-1": 631, "frequencies_at_zone_boundary_cm-1": {"q = (0, 0, 3/2)": [81, 81, 154, 158, 158, 305, 332, 332, 364, 364, 596, 624], "q = (0, 1/2, 1)": [168, 186, 192, 227, 288, 332, 355, 384, 446, 448, 555, 585], "q = (1/2, 0, 1/2)": [183, 184, 186, 247, 293, 328, 345, 412, 441, 457, 550, 579]}, "dispersion_cm-1": {"(ζ, 0, 0)": {"ζ = 0": [0, 0, 0, 178, 178, 307, 338, 358, 358, 492, 580, 624], "ζ = 3/8": [164, 165, 190, 260, 274, 305, 341, 384, 433, 488, 543, 591], "ζ = 3/4": [136, 137, 183, 211, 245, 293, 331, 389, 412, 500, 555, 586], "ζ = 9/8": [95, 112, 148, 168, 194, 289, 330, 376, 382, 439, 585, 611], "ζ = 3/2": [168, 186, 192, 227, 288, 332, 355, 384, 446, 448, 555, 585]}, "(ζ, ζ, 0)": {"ζ = 0": [0, 0, 0, 178, 178, 307, 338, 358, 358, 492, 580, 624], "ζ = 1/6*": [132, 157, 201, 240, 247, 276, 364, 373, 413, 518, 534, 596], "ζ = 1/4": [169, 213, 236, 251, 263, 292, 363, 415, 436, 511, 535, 571], "ζ = 1/3*": [170, 229, 244, 254, 281, 288, 393, 398, 439, 534, 537, 543], "ζ = 1/2": [168, 186, 192, 227, 288, 332, 355, 384, 446, 448, 555, 585]}, "(0, 0, ζ)": {"ζ = 0": [0, 0, 0, 178, 178, 338, 338, 355, 358, 358, 580, 631], "ζ = 3/8*": [28, 28, 52, 175, 175, 337, 337, 349, 360, 360, 581, 632], "ζ = 3/4*": [53, 53, 101, 169, 169, 333, 336, 336, 361, 361, 586, 631], "ζ = 9/8*": [73, 73, 138, 162, 162, 315, 334, 334, 362, 362, 592, 627], "ζ = 3/2": [81, 81, 154, 158, 158, 305, 332, 332, 364, 364, 596, 624]}}, "density_of_states": {"bin_width_cm-1": 40, "percent_of_modes": [0, 1, 2, 5, 14, 11, 7, 9, 6, 12, 7, 4, 5, 8, 8, 2]}, "mean_frequency_cm-1": 341, "mean_frequency_by_element_cm-1": {"Na": 238, "Ga": 233, "O": 446}, "debye_temperature_of_the_mean_frequency_K": 654, "widest_gap_cm-1": 0, "zero_point_energy_meV_per_atom": 63.4, "vibrational_free_energy_meV_per_atom": {"50 K": 63, "100 K": 62, "200 K": 55, "298 K": 40, "600 K": -42, "1000 K": -208}, "vibrational_entropy_J_per_K_mol_atoms": {"50 K": 0.5, "100 K": 3.2, "200 K": 11.0, "298 K": 18.1, "600 K": 33.3, "1000 K": 45.6}, "isochoric_heat_capacity_J_per_K_mol_atoms": {"50 K": 1.6, "100 K": 7.0, "200 K": 15.6, "298 K": 19.7, "600 K": 23.4, "1000 K": 24.4}, "isochoric_specific_heat_at_298_K_J_per_g_K": 0.631, "mean_on_site_force_constant_N_per_m": {"Na": 82, "Ga": 271, "O": 199}, "rms_displacement_along_one_axis_at_298_K_Å": {"Na": 0.087, "Ga": 0.061, "O": 0.068}, "rms_displacement_along_one_axis_at_0_K_Å": {"Na": 0.057, "Ga": 0.035, "O": 0.052}, "rms_displacement_by_axis_at_298_K_Å": {"Na": {"c": 0.082, "perpendicular to c": 0.089}, "Ga": {"c": 0.067, "perpendicular to c": 0.057}, "O": {"c": 0.069, "perpendicular to c": 0.067}}}, "ground_state": {"method": "r²SCAN", "program": "dft", "energy_above_hull_meV_per_atom": 16, "magnetic_order": "none"}, "notes_on_the_results": {"notes": ["The zone's boundary is listed only where a wave doubles the cell. The softest mode there has 77% of its kinetic energy on Ga and 23% on O, and moves the atoms mostly perpendicular to c. Ga moves furthest.", "The spectrum has no gap wider than 6 cm⁻¹.", "The remaining notes are on the crystal's structure and ground state.", "The crystal lies 16 meV per atom above another structure of this formula, a measured one (COD 1535667) in space group Pna2_1."]}, "run_times": {"this_property": ["r²SCAN single point, 34 runs: from 5 s (4 atoms, 256 k-points) to 17 s (16 atoms, 64 k-points) on 4 vCPUs (AMD EPYC), summing to 6.2 min.", "r²SCAN single point, 54 runs (32 atoms, 32 k-points): 9 to 20 s each on 16 vCPUs, summing to 10 min.", "r²SCAN DFPT permittivity and Born charges with their ground state (4 atoms, 256 k-points, further k-points of its own for the field's response): 10 s on 4 vCPUs (AMD EPYC).", "phonopy, phonon spectrum and thermal properties from given force constants (4 atoms): 2 s on 4 vCPUs (AMD EPYC).", "phonopy, phonon density of states from given force constants (4 atoms): 2 s on 4 vCPUs (AMD EPYC).", "phonopy, phonon dispersion from given force constants (4 atoms): 1 s on 4 vCPUs (AMD EPYC).", "Together these used 3.1 vCPU-hours."]}}